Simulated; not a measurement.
{"formula": "Ni0.746Rh0.254", "space_group": "Fm-3m", "property": "random alloy", "of": {"alloy": "Ni1-xRhx", "x": 0.254}, "method": {"name": "r²SCAN on a special quasirandom cell of 63 atoms, at 0 K and without the entropy of mixing", "program": "The DFT code, and icet 4.0 for the arrangement", "known_error": "In our tests on eight alloys of two metals, the mixing energy missed the measured or fitted one by 17 meV per atom on average, and by 48 in Cu–Au."}, "notes": ["The cell's spins were started in the ferromagnetic order that was found for Ni. No other start was tried, so a lower state may exist, and a real alloy's spins may be disordered. The mixing energy is taken from each end member's own lowest state, which for Rh has no moments.", "In our tests on metals, r²SCAN made strong magnets' moments 14% too large on average, and gave moments to many that have no magnetic order, which can also shift a mixing energy.", "Spin–orbit coupling is left out, though it is strong on Rh, and can change or remove the moments, and with them the order and any gap.", "The distances are means over each shared site's 12 nearest atoms.", "The formation energy is relative to ferromagnetic fcc Ni and fcc Rh.", "Our list of phases has no other structure of this formula, so none was compared."], "values": {"mixing_energy_meV_per_atom": 17.3, "interaction_parameter_eV_per_shared_site": 0.091, "formation_energy_eV_per_atom": 0.017, "net_spin_moment_μB_per_atom": 0.82, "mean_sizes_of_spin_moments_in_atomic_spheres_μB": {"Ni": 0.9, "Rh": 0.82}, "density_g_per_cm3": 10.06, "volume_Å3_per_atom": 11.54, "volume_above_vegards_law_percent": 2.3, "mean_nearest_neighbour_distances_Å": {"Ni–Ni": 2.52, "Ni–Rh": 2.55, "Rh–Rh": 2.61}}, "structure": {"cell": {"a": 3.588}, "sites": [[{"Ni": 0.746, "Rh": 0.254}, "4a", 0, 0, 0]], "relaxed_in": "r²SCAN", "starting_structure": "one between the relaxed Ni and Rh, both begun in the structure of Ni, which is a measured one from the Crystallography Open Database"}, "ground_state": {"method": "r²SCAN", "program": "dft", "energy_above_hull_meV_per_atom": 19}, "notes_on_the_results": {"notes": ["The mixing energy takes the end members on the cell's own k-points, and would be 17.5 meV per atom with them on their usual meshes. In our tests on small cells of metals, the k-points left errors of up to 4 meV per atom in the mixing energy.", "The structure is the supercell's average, in Ni's symmetry, and the atoms lie up to 0.11 Å from its sites. A learned potential took the relaxation's first steps, and DFT finished it."]}, "run_times": {"this_property": ["r²SCAN single point, 18 runs: from 1 s (1 atom, 9×9×9 k-mesh, spin-polarised) to 61 s (1 atom, 9,450 k-points, spin-polarised) on 4 vCPUs, summing to 2.7 min.", "r²SCAN single point (63 atoms, 150 k-points, spin-polarised): 2.4 h on 32 vCPUs (AMD EPYC).", "r²SCAN relaxation, 5 runs: from 4 s (1 atom, 19×19×19 k-mesh, 4 steps) to 24 s (2 atoms, 4,000 k-points, spin-polarised, 5 steps) on 4 vCPUs, summing to 63 s.", "r²SCAN relaxation, 2 runs (spin-polarised, 5 steps): 27 s (2 atoms, 10,976 k-points) and 3.3 h (63 atoms, 4×4×4 k-mesh) on 16 vCPUs.", "r²SCAN single point with band energies, 2 runs (1 atom): 1 s (15×15×15 k-mesh, bands at 413 k-points) and 10 s (27×27×27 k-mesh, bands at 572 k-points, spin-polarised) on 4 vCPUs.", "The learned potential PET-MAD, first guess at the structure, which DFT may not use (1 atom): 14 s on 4 vCPUs (Intel Xeon).", "The learned potential PET-OMat, relaxations of the shaken end members, with the choice of their supercell (63 atoms): 31 s on 4 vCPUs (Intel Xeon).", "icet and the learned potential PET-OMat, search for a special quasirandom structure, and its relaxation to start DFT from (63 atoms): 26 s on 4 vCPUs (Intel Xeon).", "Together these used 129 vCPU-hours.", "Its runs, timed or not, include those on its pure end members."]}}